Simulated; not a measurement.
{"formula": "RuAl0.5Hf0.5", "space_group": "Pm-3m", "property": "random alloy", "of": {"alloy": "RuAl1-xHfx", "x": 0.5}, "method": {"name": "r²SCAN on a special quasirandom cell of 60 atoms, at 0 K and without the entropy of mixing", "program": "The DFT code, and icet 4.0 for the arrangement", "known_error": "We have no test on such alloys, and in our tests on eight alloys of two metals, the mixing energy missed the measured or fitted one by 17 meV per atom on average, and by 48 in Cu–Au."}, "notes": ["Neither end member was found to have moments, and the cell was calculated without spin.", "The distances are means over each shared site's 8 nearest atoms.", "The formation energy is relative to hcp Ru, fcc Al and hcp Hf."], "values": {"mixing_energy_meV_per_atom": -8.9, "interaction_parameter_eV_per_shared_site": -0.071, "formation_energy_eV_per_atom": -0.797, "density_g_per_cm3": 11.21, "volume_Å3_per_atom": 15.1, "volume_above_vegards_law_percent": 0.8, "mean_nearest_neighbour_distances_Å": {"Ru–Al": 2.67, "Ru–Hf": 2.72}}, "structure": {"cell": {"a": 3.114}, "sites": [["Ru", "1a", 0, 0, 0], [{"Al": 0.5, "Hf": 0.5}, "1b", 0.5, 0.5, 0.5]], "relaxed_in": "r²SCAN", "starting_structure": "one between the relaxed RuAl and HfRu, both begun in the structure of RuAl, which is a measured one from the Crystallography Open Database"}, "ground_state": {"method": "r²SCAN", "program": "dft", "energy_above_hull_meV_per_atom": 8}, "notes_on_the_results": {"notes": ["Among measured and predicted phases the hull is of Hf3Ru4Al (R-3m) and HfRu6Al5 (Immm), and lies 17 meV per atom below the end members in this structure, from which the mixing energy is taken.", "The mixing energy takes the end members on the cell's own k-points, and would be −8.7 meV per atom with them on their usual meshes. In our tests on small cells of metals, the k-points left errors of up to 4 meV per atom in the mixing energy.", "The structure is the supercell's average, in RuAl's symmetry, and the atoms lie up to 0.14 Å from its sites. A learned potential took the relaxation's first steps, and DFT finished it.", "Another structure of this formula, one from the Materials Project in space group Fm-3m, lies 5 meV per atom above the crystal, which counts as a tie, and has nearly the same volume."]}, "run_times": {"this_property": ["r²SCAN single point, 15 runs: from 1 s (2 atoms, 2,048 k-points, light settings) to 44 s (2 atoms, 3,600 k-points) on 4 vCPUs, summing to 2.1 min.", "r²SCAN single point (60 atoms, 120 k-points): 9.4 min on 16 vCPUs (AMD EPYC).", "r²SCAN relaxation, 6 runs (2 atoms): from 4 s (11×11×11 k-mesh, 2 steps) to 30 s (686 k-points, spin-polarised, 5 steps) on 4 vCPUs, summing to 92 s.", "r²SCAN relaxation (2 atoms, 6,912 k-points, 4 steps): 5 s on one H100 GPU.", "r²SCAN relaxation (60 atoms, 48 k-points, 6 steps): 28 min on 16 vCPUs (AMD EPYC).", "r²SCAN single point with band energies, 2 runs (2 atoms): 5 s (13×13×13 k-mesh, bands at 288 k-points) and 7 s (1,372 k-points, bands at 231 k-points) on 4 vCPUs (Intel Xeon).", "The learned potential PET-MAD, first guess at the structure, which DFT may not use (2 atoms): 9 s on 4 vCPUs (AMD EPYC).", "The learned potential PET-MAD, relaxations of the shaken end members, with the choice of their supercell (60 atoms): 22 s on 4 vCPUs (Intel Xeon).", "icet and the learned potential PET-MAD, search for a special quasirandom structure, and its relaxation to start DFT from (60 atoms): 24 s on 4 vCPUs (Intel Xeon).", "Together these used 10 vCPU-hours and 5 s of an H100.", "Its runs, timed or not, include those on its pure end members."]}}